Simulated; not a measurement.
{"formula": "ZrIr2Zn", "space_group": "P4/mmm", "property": "Mössbauer parameters", "of": {"nucleus": "193Ir"}, "method": {"name": "r²SCAN", "program": "dft", "known_error": "These runs use's own PAW data, which differ from the ground state's."}, "notes": ["Spin–orbit coupling is left out, which can move the gradients at and beside Ir. In our tests it moved some heavy elements' by next to nothing, and Bi's in Bi₂Se₃ by over half."], "structure": {"cell": {"a": 3.243, "c": 5.97}, "sites": [["Zr", "1a", 0, 0, 0], ["Ir", "2h", 0.5, 0.5, 0.2634], ["Zn", "1b", 0, 0, 0.5]], "relaxed_in": "r²SCAN", "starting_structure": "a calculated one from the Open Quantum Materials Database"}, "values": {"sites": {"Ir": {"isomer_shift_mm_per_s": 0.2, "quadrupole_splitting_mm_per_s": -3.25, "Vzz_1e21_V_per_m2": -21.1, "asymmetry": 0, "Vzz_axis": "along c (towards a neighbouring Ir)"}}}, "ground_state": {"method": "r²SCAN", "program": "dft", "energy_above_hull_meV_per_atom": 37, "magnetic_order": "none"}, "notes_on_the_results": {"notes": ["The parameters are for atoms at rest. Velocities are for the γ ray of 73 keV. The splitting has the sign of eQVzz, for the ground level's tabulated quadrupole moment Q of +751 mb (Stone, IAEA, INDC(NDS)-0833, 2021).", "By Löwdin's projections in the DFT code, Ir's d orbitals hold 8.19 electrons, and dxy + dx²−y² − (dxz + dyz)/2 − dz² is 0.00, with z along the axis of Vzz. These counts move charge from anions to cations, so they compare only between sites with like neighbours, and to about 0.03 electron. A positive imbalance makes Vzz more positive, but uneven p orbitals, which aren't counted, often outweigh it.", "The isomer shift is against Ir metal, from the density at the nucleus by a straight line that is fitted to the measured shifts of 7 sites. So few sites make the known error itself unsure, and five of them are complex ions, which we calculated in salts of our own choice.", "The remaining notes are on the crystal's structure and ground state.", "The crystal lies 37 meV per atom above another structure of this formula, one from the Materials Project in space group Fm-3m."]}, "run_times": {"this_property": ["r²SCAN single point with electric field gradients (4 atoms, 15,028 k-points): 86 s on 4 vCPUs (Intel Xeon).", "r²SCAN single point with electric field gradients on a coarser k-mesh as a check (4 atoms, 6,084 k-points): 15 s on 4 vCPUs (Intel Xeon).", "r²SCAN single point (4 atoms, 3,200 k-points): 19 s on 4 vCPUs (Intel Xeon).", "Together these used 8.0 vCPU-minutes."]}}